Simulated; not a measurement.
{"formula": "LaPdSbO6", "space_group": "P312", "property": "spin–orbit splittings at the band edges", "method": {"name": "r²SCAN with spin–orbit coupling", "program": "dft", "known_error": "In our tests on 11 semiconductors with no atom heavier than tellurium, r²SCAN's split-off energies were typically 5% under the measured ones (in Carrier and Wei, arXiv:cond-mat/0403409), while its gaps are usually too narrow, and its spin splittings have had only one test against measurement (Sakano et al., arXiv:1205.3005)."}, "notes": ["The bands, and so the gap, were made self-consistent with spin–orbit coupling, with no atom moved.", "Coordinates of k are in the reciprocal axes of the conventional cell.", "The remaining notes are on the crystal's structure and ground state.", "In our tests on compounds of Rh, Ir, Pd, Pt or Au with oxygen or a halogen, the gap in r²SCAN was typically 30 to 50% narrower than HSE06's, which may itself be too wide."], "structure": {"cell": {"a": 5.232, "c": 5.237}, "sites": [["La", "1a", 0, 0, 0], ["Pd", "1d", "1/3", "2/3", 0.5], ["Sb", "1f", "2/3", "1/3", 0.5], ["O", "6l", 0.3673, 0.0014, 0.7107]], "relaxed_in": "r²SCAN", "starting_structure": "a calculated one, made by putting other elements into a structure from the Materials Project or the Crystallography Open Database and relaxing it with the learned potential PET-OMat"}, "values": {"r²SCAN_gap_without_the_coupling_eV": 2.22, "r²SCAN_gap_with_the_coupling_eV": 2.17, "valence_top_at": "K", "conduction_bottom_at": "near k = (0.67, −0.33, 0.08)", "valence_spin_splitting_meV": 88, "conduction_spin_splitting_meV": 22}, "ground_state": {"method": "r²SCAN", "program": "dft", "energy_above_hull_meV_per_atom": 0, "magnetic_order": "none"}, "notes_on_the_results": {"notes": ["Without the coupling, neither edge is a threefold level that lies clear of the other bands, so no split-off energy is given.", "Spins at the valence edge: the band's two branches lie 88 meV apart, with their spins along [0 0 1]. The edge is a valley away from the k-points at which time reversal makes them meet, so it has no linear coefficient. Of such points the band comes nearest to the edge at M, 41 meV lower, near which its branches part by 2αk, with α of 0.13 eV Å roughly along [0 3 −1] and next to nothing across it.", "Spins at the conduction edge: the band's two branches lie 22 meV apart, with their spins along [0 0 1]. The edge is a valley away from the k-points at which time reversal makes them meet, so it has no linear coefficient. Of such points the band comes nearest to the edge at L, 158 meV higher, near which its branches part by 2αk, with α of 0.09 eV Å roughly along [0 3 −2] and next to nothing across it."]}, "run_times": {"this_property": ["r²SCAN+SOC single point with band energies (9 atoms, 81 k-points, with a search for the band edges over many further k-points): 15 s on 16 vCPUs (AMD EPYC)."]}}